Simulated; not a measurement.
{"formula": "Y3Mg2Pd4", "space_group": "C2/m", "property": "Bader charges", "method": {"name": "r²SCAN, with Bader's analysis of the density", "program": "our DFT code", "known_error": "In our tests on over 100 crystals, our DFT code's and VASP's mean charges of an element differed by 0.01 e in the median, and by about 0.3 e at most, in perchlorates, where our DFT code's match a calculation with all the electrons."}, "notes": ["Sites are numbered by element in the order of the structure's list, and are given only where an element's atoms differ by 0.05 e or more.", "A Bader charge is not an oxidation state: in a salt it's usually smaller, and in an alloy it also counts how the atoms share the space.", "Our own script averages the atoms' charges, and gives any maximum of the density on a bond between two like atoms of a non-metal or metalloid to those atoms.", "Electrons between the atoms, as in an electride, count as an atom's unless the density has a maximum there."], "values": {"mean_charges_e": {"Y": 1.65, "Mg": 1.43, "Pd": -1.95}, "charges_of_unlike_sites_e": {"Y1": 1.74, "Y2": 1.6, "Pd1": -2.08, "Pd2": -1.82}, "mean_basin_volumes_Å3": {"Y": 17.0, "Mg": 7.3, "Pd": 31.4}}, "structure": {"cell": {"a": 9.938, "b": 4.273, "c": 9.028, "beta": 93.82}, "sites": [["Y", "2a", 0, 0, 0], ["Y", "4i", 0.3725, 0, 0.6148], ["Mg", "4i", 0.327, 0, 0.2103], ["Pd", "4i", 0.0845, 0, 0.6276], ["Pd", "4i", 0.2929, 0, 0.9105]], "relaxed_in": "r²SCAN", "starting_structure": "a calculated one from the Alexandria database"}, "ground_state": {"method": "r²SCAN", "program": "our DFT code", "energy_above_hull_meV_per_atom": 52, "magnetic_order": "none"}, "run_times": {"this_property": ["Our DFT code, r²SCAN single point with Bader charges (9 atoms, 480 k-points): 13 s on 16 vCPUs (AMD EPYC)."]}}